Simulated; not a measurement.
{"step": "SiFN(CH3)2* → SiN(CH3)2* + F*", "face": "CoSi₂(111)", "about": "Part of a network of reactions for the thermal atomic layer deposition of CoSi2 on itself. The slab was cut from the crystal at rev-vdW-DF2's lattice (a = 5.349 Å), and is 10.7 Å thick, with its lowest 50% of atoms held and Si outermost. In rev-vdW-DF2 it had the lowest surface energy of 18 endings of 9 low-index faces that aren't polar, each in its smallest cell, at chemical potentials midway between those of the film's equilibria with its two neighbouring solids. In rev-vdW-DF2's tests of this slab with Cl, CO and an adatom, a finer k-mesh than the energies' moved an energy of adsorption by up to 0.02 eV (1.6%), a wider cell (where the site was the same) by 0.01 eV (1.2%), and more held layers by 0.09 eV (7.5%), where the percentages are of those energies' mean size.", "method": "Plane-wave PAW DFT in our DFT code. rev-vdW-DF2 made the structures and vibrations, from starts that learned potentials proposed, and r²SCAN+rVV10, optB88-vdW and RPBE are single points on those structures. optB88-vdW is close kin to rev-vdW-DF2, so their agreement shows little, and RPBE has no dispersion, so it binds large fragments too weakly. A star marks what is adsorbed. Each fragment is alone in its cell on a clean face, where a film that grows is crowded and rough. Energies are electronic, with no zero-point energy unless they say so. The slab is Co36Si72, with its lowest 54 atoms held, in a cell of 1.12 nm² by 27.5 Å, with a dipole correction. Its k-mesh is 2×2 shifted for structures and 3×3 shifted for energies, which are extrapolated from a Gaussian smearing of 0.2 eV. Each energy had a search for lower electronic states. rev-vdW-DF2's also tested for a magnet, and the other methods have spin only where it found one. Wavenumbers are with the slab held still, so by the reduced mass the stretch of a bond to one of its atoms is too low, by up to about half where that atom is much the lighter. Reactants and products are each at their lowest found, and apart, from runs that aren't among those timed here. Atoms count as bonded within 1.22 times the sum of their covalent radii plus 0.1 Å, and hollows of different stacking aren't told apart.", "search": "The learned potential PET-MAD began 18 scans and 40 guesses with the bonds half made, and refined the lowest, which it also tried at 24 other places. Another learned potential climbed from 32 copies of the lowest tops. DFT tried 4 of the lowest paths, and a lower one may exist. Moves between sites and conformers are taken to be faster than the step. One calculator jumped between all these structures, which is the likely cause of any warning on its trajectory's energy.", "known_errors": ["Against 15 barriers of small molecules on Ru, Rh, Ir and NiAl, derived from measurements (three are those of functionals that match molecular beams, one of them RPBE), the mean absolute error was 0.41 eV (46% of the mean size) in rev-vdW-DF2, 0.50 (55%) in r²SCAN+rVV10, 0.35 (39%) in optB88-vdW and 0.16 (18%) in RPBE. On average rev-vdW-DF2 put the 7 from the gas 0.56 eV (77%) too low, the 5 splittings on the surface 0.29 eV (31%) too low and the 3 recombinations 0.28 eV (22%) too high. In rev-vdW-DF2, 29 differences between them of over 0.2 eV (0.87 on average) were 58% off, and 86% had the right sign. So rev-vdW-DF2 missed our pass mark (0.2 eV and 25%, with differences under 50% off and 85% right in sign). RPBE met it. Trends between faces are barely tested. No measured case had a halogen, a precursor or a large ligand, or was on Mo or a silicide.", "A random 162 steps were searched again on PET-MAD alone, about three times as hard and from another seed. In rev-vdW-DF2 its top was over 0.1 eV lower (about 14% of a typical barrier) in 24, and that much higher in 11. Only 10 of the lower ones were converged saddles that lead to the products, and those were at most 0.5 eV lower.", "As a test of the program alone, VASP made r²SCAN+rVV10 single points on the same structures for 1099 steps of smaller fragments without spin. Its barriers differed from our DFT code's by a mean 0.004 eV (0.6% of their mean size), and by at most 0.03."], "outcome": "The top is a saddle that was converged on DFT's forces, with a negative curvature along its mode. DFT relaxations from its two sides gave the structures before and after it. Those could stop at 0.05 eV/Å, so either may be a shelf and no true minimum.", "top_above_the_reactants_eV": {"rev-vdW-DF2": 0.85, "r²SCAN+rVV10": 0.93, "optB88-vdW": 0.84, "RPBE": 0.61, "range": "0.32 eV, 40% of their mean size (0.09 eV without RPBE)"}, "reaction_energy_eV": {"rev-vdW-DF2": 0.41, "r²SCAN+rVV10": 0.26, "optB88-vdW": 0.51, "RPBE": 0.01, "range": "0.50 eV, 168% of their mean size (0.25 eV without RPBE)", "signs": "too near zero to tell"}, "rates": {"about": "By transition-state theory, at kT/h over the highest in free energy of the top and the two sides, with no tunnelling, diffusion or count of equivalent paths. Where two fragments meet, a constant is per site, and is to be multiplied by both coverages. The adsorbate's atoms vibrate harmonically on a rigid slab, with imaginary modes and those under 50 cm⁻¹ raised to that, which understates the entropy of what is loosely bound.", "°C": [200, 300, 400], "forward": {"rev-vdW-DF2_zero_point_change_to_the_top_eV": -0.04, "rev-vdW-DF2_prefactor_over_the_top_at_300_°C_per_s": "5.2e+13", "log10_rate_constant_per_s": {"rev-vdW-DF2": [5.0, 6.6, 7.7], "r²SCAN+rVV10": [4.2, 5.9, 7.1], "optB88-vdW": [5.2, 6.7, 7.8], "RPBE": [7.6, 8.7, 9.5], "range": [3.4, 2.8, 2.4], "range_without_RPBE": [1.0, 0.8, 0.7]}}, "backward": {"rev-vdW-DF2_zero_point_change_to_the_top_eV": 0.0, "rev-vdW-DF2_prefactor_over_the_top_at_300_°C_per_s": "3.7e+12", "log10_rate_constant_per_s": {"rev-vdW-DF2": [7.8, 8.7, 9.3], "r²SCAN+rVV10": [5.4, 6.7, 7.6], "optB88-vdW": [9.1, 9.7, 10.1], "RPBE": [6.2, 7.3, 8.1], "range": [3.7, 3.0, 2.5], "range_without_RPBE": [3.7, 3.0, 2.5]}}}, "in_rev-vdW-DF2": {"apart": {"SiFN(CH3)2*": "N to 1 Si; Si to 1 Co and 3 Si", "SiN(CH3)2*": "Si to 3 Co and 4 Si", "F*": "F to 1 Si"}, "along_the_path": {"before": {"eV_against_the_top_on_the_structures_mesh": -0.73, "parting_Si10–F11_Å": 1.62, "bonded": "Si to 1 Co and 2 Si"}, "top": {"eV_against_the_top_on_the_structures_mesh": 0.0, "parting_Si10–F11_Å": 2.19, "bonded": "Si to 1 Co and 3 Si; F to 1 Si"}, "after": {"eV_against_the_top_on_the_structures_mesh": -0.12, "parting_Si10–F11_Å": 2.96, "bonded": "Si to 1 Co and 2 Si; F to 1 Si"}}, "at_the_top": {"bonds_to_the_slab_Å": {"Si10–Co(s)": [2.14], "Si10–Si(s)": [2.34, 2.84, 2.85], "F11–Si(s)": [1.77]}, "own_bonds_Å": {"C1–N5": 1.46, "N5–C6": 1.46, "N5–Si10": 1.69, "Si10–F11": 2.19}, "bader_charge_e": -0.3, "bader_charges_e": {"C1": 0.34, "N5": -1.47, "C6": 0.35, "Si10": 1.25, "F11": -0.88}, "work_function_eV": {"clean": 5.15, "with_it": 4.2}, "d_band_centre_of_the_bonded_atoms_when_clean_eV": -1.26, "largest_move_of_a_slab_atom_Å": 0.18, "wavenumbers_cm-1": "146i 55 60 71 123 134 172 186 204 222 282 326 391 444 710 989 1050 1075 1125 1151 1283 1399 1420 1424 1432 1445 1468 2908 2913 2955 2964 3009 3026", "structure_Å": "C1 0.00 0.00 3.59; H2 -0.20 0.65 4.46; H3 0.60 -0.86 3.92; H4 0.59 0.57 2.86; N5 -1.25 -0.47 3.00; C6 -2.07 -1.30 3.88; H7 -1.52 -2.22 4.15; H8 -3.00 -1.59 3.37; H9 -2.32 -0.75 4.80; Si10 -1.74 -0.01 1.45; F11 -1.63 2.15 1.80; Co(s) -1.35 0.26 -0.64; Si(s) -3.45 -0.91 0.12; Si(s) 0.53 -0.88 -0.03; Si(s) -1.44 2.47 0.07"}}, "run_times": ["a search for a fragment's poses with the learned potential PET-MAD (119 atoms): 714 s on 16 vCPUs (AMD EPYC).", "a search for a step's saddles with the learned potential PET-MAD (119 atoms): 670 s on 16 vCPUs (AMD EPYC).", "rev-vdW-DF2 search for a saddle and its ends in our DFT code, with the learned potential PET-MAD choosing the steps, 2 runs (119 atoms): 699 to 1,191 s each on 16 vCPUs (AMD EPYC).", "rev-vdW-DF2 relaxation of a slab in our DFT code (108 atoms): 32 s on 16 vCPUs (AMD EPYC).", "rev-vdW-DF2 single point on a slab in our DFT code, with a search for lower electronic states, 3 runs (108 to 119 atoms): 19 to 307 s each on 16 vCPUs (AMD EPYC).", "r²SCAN+rVV10 single point on a slab in our DFT code, with a search for lower electronic states, 2 runs (108 to 119 atoms): 115 to 161 s each on 16 vCPUs (AMD EPYC).", "optB88-vdW single point on a slab in our DFT code, with a search for lower electronic states, 2 runs (108 to 119 atoms): 45 to 62 s each on 16 vCPUs (AMD EPYC).", "RPBE single point on a slab in our DFT code, with a search for lower electronic states, 2 runs (108 to 119 atoms): 34 to 148 s each on 16 vCPUs (AMD EPYC, Intel Xeon).", "searches for saddles and their ends with a learned potential, and not DFT (119 atoms): 46 s on one shared H100.", "rev-vdW-DF2 force constants of an adsorbate by finite differences in our DFT code, 2 runs (119 atoms): 466 to 764 s each on 16 vCPUs (AMD EPYC)."]}